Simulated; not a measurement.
{"formula": "NaClO3", "space_group": "P2_13", "property": "the elastic constants, and the bulk, shear and Young's moduli", "method": {"name": "small strains, starting from the crystal as relaxed in rev-vdW-DF2", "program": "VASP 6.6.1", "run_in": "rev-vdW-DF2", "as_run": ["VASP strained the relaxed crystal, in rev-vdW-DF2."], "in_general": "The cell is strained slightly along each independent direction, its atoms are relaxed, and the elastic constants are read from the stresses, in the ground state's own method and magnetic order. The moduli are Hill's means for a dense polycrystal at 0 K. They say how a perfect crystal gives at first, and nothing of when it yields or breaks. Our DFT code, VASP or ABINIT gives the forces and stresses, and our own scripts fit the constants to them. Outside our DFT code they also relax the atoms, and they correct VASP's stress for its cutoff."}, "notes": ["VASP strained the relaxed crystal, in rev-vdW-DF2."], "structure": {"cell": {"a": 6.57}, "sites": [["Na", "4a", 0.0689, 0.0689, 0.0689], ["Cl", "4a", 0.4154, 0.4154, 0.4154], ["O", "12b", 0.0026, 0.2002, 0.4054]], "relaxed_in": "rev-vdW-DF2", "starting_structure": "a measured one from the Crystallography Open Database"}, "values": {"bulk_modulus_in_GPa": 29, "shear_modulus_in_GPa": 16, "Young's_modulus_in_GPa": 40}, "notes_on_the_results": {"notes": ["Elastic constants in GPa (atoms relaxed under strains of about 1%): C₁₁ = 56.7, C₁₂ = 15.5, C₄₄ = 13.0.", "A polycrystal, by Hill's mean: bulk modulus 29.2 GPa, shear modulus 15.6 GPa, Young's modulus 39.8 GPa, Poisson's ratio 0.27."]}, "run_times": {"this_calculation": ["The learned potential PET-OMat, finite-difference Hessian to precondition DFT's relaxation, 3 runs (20 atoms): 10 to 14 s each on 4 vCPUs (Intel Xeon), summing to 36 s.", "VASP, rev-vdW-DF2 relaxation in a fixed cell for the elastic constants, 3 runs (20 atoms, 5×5×5 k-mesh): from 79 s (2 steps) to 3.6 min (3 steps) on 32 vCPUs, summing to 8.1 min.", "Together these used 4.3 vCPU-hours."]}}